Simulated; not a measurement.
{"formula": "Sc5Mg4Ga", "space_group": "P4/mmm", "property": "orbital make-up of the electronic states", "method": {"name": "r²SCAN, with Löwdin's projections of the states", "program": "our DFT code", "known_error": "In our tests on 61 crystals, our DFT code and VASP agreed within 0.05 eV on a centre and 1 point on a share nine times in ten, but another choice of orbitals often changes a share by 10 to 60% of itself, and typically moves a centre by 0.1 eV, or by 0.3 for an early metal's d and 0.7 for a metal's p."}, "notes": ["Our DFT code projects the states on free atoms' orbitals, made orthogonal by Löwdin's method, and our own script averages over energy, so counts and shares are approximate.", "A shell's centre is the mean energy of the middle 80% of its filled states, over all its element's atoms, and its marks are the means around their 10% and 90% points. Its count includes its share of the bonds, so a formally empty shell has one too.", "Energies are from the Fermi level, and states are counted down to −17 eV. A shell may have gaps between its marks, so its centre is a mean and needn't be a level. Weight in a distant band can pull a mark far out, and the centre too.", "Densities of states are of both spins, and are converged to about 5%, except beside narrow peaks and in dips. Those at the Fermi level are averaged over about 0.1 eV, so beside a steep edge they take in its tail.", "The rest of the states lies in shells that aren't named, such as most elements' outer s, or in no orbital, as between the atoms. Most metals' empty p shells aren't projected on, so their neighbours' counts and shares take in part of that weight.", "The d shell of Sc is wide enough to take in part of the neighbours' states, so its weight in the filled states and at the Fermi level can be too high."], "caution": "The crystal's structure or ground state is in some doubt; see the notes after the results.", "values": {"filled_shells": {"Sc 3d": {"electrons_per_atom": 2.0, "centre_eV": -1.03, "lower_mark_eV": -2.9, "upper_mark_eV": -0.1}, "Ga 4s": {"electrons_per_atom": 1.3, "centre_eV": -6.42, "lower_mark_eV": -7.9, "upper_mark_eV": -3.3}, "Ga 4p": {"electrons_per_atom": 2.7, "centre_eV": -2.23, "lower_mark_eV": -4.9, "upper_mark_eV": -0.6}}, "states_at_the_fermi_level_per_eV_per_atom": 0.8, "mean_states_per_eV_per_atom_in_ranges_from_the_fermi_level": {"−1.5 to 0 eV": 0.78, "−0.3 to 0 eV": 1.0, "0 to 0.3 eV": 0.73, "0 to 1.5 eV": 0.91}, "shares_at_the_fermi_level_percent": {"Sc 3d": 76, "Ga 4p": 3, "the rest": 21}, "states_at_the_fermi_level_per_eV_per_atom_of_its_element": {"Sc 3d": 1.21, "Ga 4s": 0.017, "Ga 4p": 0.25}}, "structure": {"cell": {"a": 3.515, "c": 17.989}, "sites": [["Sc", "1a", 0, 0, 0], ["Sc", "2g", 0, 0, 0.2073], ["Sc", "2g", 0, 0, 0.4126], ["Mg", "2h", 0.5, 0.5, 0.1037], ["Mg", "2h", 0.5, 0.5, 0.3086], ["Ga", "1d", 0.5, 0.5, 0.5]], "relaxed_in": "r²SCAN", "starting_structure": "a calculated one from the Alexandria database"}, "ground_state": {"method": "r²SCAN", "program": "our DFT code", "energy_above_hull_meV_per_atom": 22, "magnetic_order": "ferrimagnetic", "kind_of_order_is_decided_in_this_method": false}, "notes_on_the_results": {"notes": ["Within 1.5 eV of the Fermi level the density of states, per eV and atom and averaged over about 0.1 eV, is highest (1.19) at +0.95 eV. Within 1.5 eV of the Fermi level it is lowest (0.46) at the lower end of that range.", "The remaining notes are on the crystal's structure and ground state.", "The magnetic order is undecided, since the lowest states are too close to rank with confidence. DFT often gives a metal weak moments that the real one lacks, so this one's may not be real."]}, "run_times": {"this_property": ["Our DFT code, r²SCAN single point with density of states (20 atoms, 150 k-points, 760-point k-mesh for the density of states, spin-polarised): 2.9 min on 16 vCPUs (AMD EPYC)."]}}